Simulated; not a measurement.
{"formula": "Gd2NF3", "space_group": "Ibam", "property": "band gap", "method": {"name": "HSE06, without phonons or spin–orbit coupling", "program": "dft", "known_error": "In our tests on ten ionic halides to which it gave 4 to 6 eV, HSE06 was 1.1 to 2.6 eV narrower than the measured band gap."}, "notes": ["HSE06's band edges were sought on its k-mesh, at points where the ground state's bands lie at or near their edges, and where its own levels pointed to a narrower gap. So a place that symmetry doesn't fix is usually taken from those bands, and is only rough.", "HSE06 with spin–orbit coupling isn't set up here for magnets.", "Coordinates of k are in the reciprocal axes of the conventional cell.", "The remaining notes are on the crystal's structure and ground state.", "r²SCAN can choose the wrong magnetic order, or give one to a crystal that really has none."], "structure": {"cell": {"a": 5.804, "b": 10.983, "c": 5.824}, "sites": [["Gd", "8j", 0.2259, 0.1003, 0], ["N", "4a", 0, 0, 0.25], ["F", "4b", 0.5, 0, 0.25], ["F", "8j", 0.0851, 0.2884, 0]], "relaxed_in": "r²SCAN", "starting_structure": "a calculated one, made by putting other elements into a structure from the Materials Project or the Crystallography Open Database and relaxing it with the learned potential PET-OMat"}, "values": {"band_gap_eV": 4.05, "gap_type": "indirect", "valence_top_at": "near k = (0.46, 0, 0)", "conduction_bottom_at": "Γ", "least_direct_gap_eV": 4.13, "least_direct_gap_at": "Γ", "band_gap_with_spin_orbit_eV": null}, "ground_state": {"method": "r²SCAN", "program": "dft", "energy_above_hull_meV_per_atom": 70, "band_gap_eV": 3.11, "magnetic_order": "antiferromagnetic"}, "notes_on_the_results": {"notes": ["The remaining notes are on the crystal's structure and ground state.", "The crystal lies 70 meV per atom above another structure of this formula, one built by analogy with a form of La₂NF₃, in space group C2/m."]}, "run_times": {"this_property": ["HSE06 single point with band energies (12 atoms, 32 k-points, bands at 2 k-points, spin-polarised): 31 s on 16 vCPUs (AMD EPYC)."]}}